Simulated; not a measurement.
{"formula": "MgSiO3", "space_group": "Pbcn", "property": "large polarons", "method": {"name": "r²SCAN, by Fröhlich's model and Feynman's solution of it, from the band masses, the Born charges and the vibrations at Γ", "program": "dft", "known_error": "In our tests on six simple semiconductors and halides, the electrons' coupling lay within 20% of the value that follows from measurements in five (listed by Devreese, arXiv:cond-mat/0004497) and was half of it in CuCl (whose measured phonon we took from memory), and holes, edges of d or f bands and compounds of Pb, Bi or Po weren't tested."}, "notes": ["Masses are in electron masses, at the polar phonons' energy from each band edge, and α is the Fröhlich coupling. The model leaves out short-range forces, which can trap a carrier whatever its α.", "The remaining notes are on the crystal's structure and ground state.", "A real form can lie above another if it is made at high pressure or temperature. DFT can also misrank two forms, as r²SCAN puts rutile above anatase, and hcp Co above bcc.", "The gap in r²SCAN is typically 20 to 30% too narrow, by our tests."], "structure": {"cell": {"a": 9.264, "b": 8.726, "c": 5.318}, "sites": [["Mg", "4c", 0, 0.0962, 0.25], ["Mg", "4c", 0, 0.7372, 0.25], ["Si", "8d", 0.2078, 0.4088, 0.0663], ["O", "8d", 0.1181, 0.0939, 0.5783], ["O", "8d", 0.123, 0.2502, 0.0696], ["O", "8d", 0.1505, 0.4753, 0.79]], "relaxed_in": "r²SCAN", "starting_structure": "a measured one from the Crystallography Open Database"}, "values": {"electron_frohlich_coupling": 1.92, "electron_polaron_binding_meV": 168, "electron_polaron_mass_m_e": 0.65, "hole_frohlich_coupling": 6.88, "hole_polaron_binding_meV": null, "hole_polaron_mass_m_e": null, "mean_longitudinal_polar_phonon_meV": 85}, "ground_state": {"method": "r²SCAN", "program": "dft", "energy_above_hull_meV_per_atom": 6, "magnetic_order": "none"}, "notes_on_the_results": {"notes": ["ε∞ is 2.68 and ε₀ is 6.61, and 1/ε∞ − 1/ε₀, as a mean over directions, is 0.221. The longitudinal polar modes that screen most lie between 47 and 141 meV. One mean stands for them only roughly.", "Electrons, at Γ: the conductivity mass is 0.45, and α uses ⟨√m⟩² = 0.45. Summed over the polar modes, α is 1.92, and with a mean phonon of 85 meV the length √(ħ/2mω) is 10.0 Å. The polaron is bound by 168 meV, and its mass is 0.65.", "Holes, at Γ: the conductivity mass is 5.3, and α uses ⟨√m⟩² = 5.5. Summed over the polar modes, α is 6.88, and with a mean phonon of 84 meV the length √(ħ/2mω) is 2.9 Å. The polaron is bound by 664 meV, and its mass is 140. With the band's anisotropy, the coupling adds to the polaron's mass, to first order, as α = 9.45 would in a round band. By direction and band, the masses run from about 1.4 to 22 or more, so one mass stands for them only roughly. The polaron's binding and mass count as no value, since so strongly coupled a carrier may well trap itself and hop, which a large polaron's model doesn't describe. Many carriers would lie further from the edge than the band was followed, so the conductivity mass and the polaron's mass are rough.", "Each band within 0.12 eV of an edge is calculated out to 0.4 Å⁻¹ from it, and interpolated smoothly between the calculated directions. The conductivity mass is from the carriers' mean squared speed in those bands, by Boltzmann's weights. Their kT is set to two fifths of the phonons' energy, so that a parabolic band's current would be carried at that energy.", "For the coupling and the range of masses, a band is taken as a parabola in each direction, which understates α and the polaron's mass where it flattens further out. Where it doesn't reach the phonons' energy, the parabola is fitted where it comes nearest to that, and is rough. In the coupling, a split-off band counts by its Boltzmann factor at 300 K, or is left out if it's over 0.04 eV away and flat in some direction. A polaron's mass is the conductivity mass times the factor that Feynman's whole solution gives for the ellipsoid that best fits its band.", "The remaining notes are on the crystal's structure and ground state.", "The crystal lies 6 meV per atom above another structure of this formula, a measured one (COD 1548551) in space group P2_1/c."]}, "run_times": {"this_property": ["r²SCAN DFPT Γ-point phonons, permittivity and Born charges with their ground state (40 atoms, 24 k-points, further k-points of its own for the field's response): 2.0 min on 16 vCPUs (AMD EPYC).", "r²SCAN single point with band energies (40 atoms, 24 k-points, bands at 56 k-points): 15 s on 16 vCPUs (AMD EPYC).", "Together these used 36 vCPU-minutes."]}}